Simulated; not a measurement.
{"formula": "CsLa2CuTeSe3", "space_group": "Cmcm", "property": "relaxed structure and formation energy", "method": {"name": "r²SCAN+rVV10", "program": "dft"}, "notes": ["A learned potential took the relaxation's first steps, and DFT finished it. No distortion of lower symmetry was looked for, except any that an order of spins or orbitals brings, so the crystal may be unstable against one.", "The values with spin–orbit coupling rest on a further run, with no atom moved. All the others leave it out.", "The hull is built from a list of measured and predicted phases of these elements, in the same method. Most of those were relaxed by a learned potential and then loosely by DFT, which in a few left the potential's cell as it was.", "In our tests the cohesive energies of 22 transition metals missed by 0.4 eV per atom on average, and a compound carries its elements' errors in proportion.", "A label such as Se1 counts that element's sites, in the structure's order.", "Our list of phases has no other structure of this formula, so none was compared.", "r²SCAN+rVV10 puts Cu's and Ag's filled d levels too high, so such a compound's gap is typically 0.6 to 1.1 eV too narrow, and can close."], "structure": {"cell": {"a": 4.4, "b": 15.438, "c": 14.856}, "sites": [["Cs", "4c", 0, 0.0992, 0.25], ["La", "8f", 0, 0.3569, 0.0639], ["Cu", "4c", 0, 0.8308, 0.25], ["Te", "4a", 0, 0, 0], ["Se", "4c", 0, 0.4147, 0.25], ["Se", "8f", 0, 0.2622, 0.6147]], "relaxed_in": "r²SCAN+rVV10", "before_relaxation": {"source": "a calculated one from the Open Quantum Materials Database", "space_group": "Cmcm", "cell": {"a": 4.434, "b": 15.578, "c": 14.924}, "sites": [["Cs", "4c", 0, 0.1011, 0.25], ["La", "8f", 0, 0.3573, 0.0641], ["Cu", "4c", 0, 0.8334, 0.25], ["Te", "4a", 0, 0, 0], ["Se", "4c", 0, 0.4163, 0.25], ["Se", "8f", 0, 0.2602, 0.6133]]}}, "values": {"formation_energy_eV_per_atom": -1.754, "energy_above_hull_meV_per_atom": 8, "cohesive_energy_eV_per_atom": 4.75, "band_gap_eV": 1.32, "gap_is_direct": false, "least_direct_gap_eV": 1.36, "density_g_per_cm3": 5.52, "volume_Å3_per_atom": 31.54, "magnetic_order": "none", "formation_energy_with_spin_orbit_eV_per_atom": -1.752, "band_gap_with_spin_orbit_eV": 1.31, "least_direct_gap_with_spin_orbit_eV": 1.35, "dimensions_of_bonding": 3, "is_polar": false, "nearest_neighbours_Å": {"Cu–Se": 2.47, "La–Se": 2.9, "La–Te": 3.26, "Cs–Se": 3.6}, "neighbours": {"Cs": "6 Se (2 at 3.60 and 4 at 3.67 Å) and 2 Te at 4.02 Å", "La": "4 Se (1 at 2.90, 2 at 2.97 and 1 at 3.03 Å) and 2 Te at 3.26 Å [LaSe₄Te₂ octahedron, angles 85 to 96°]", "Cu": "4 Se (2 at 2.47 and 2 at 2.55 Å) [CuSe₄ tetrahedron, angles 107 to 119°]", "Te": "4 La at 3.26 Å and 2 Cs at 4.02 Å", "Se1": "2 Cu at 2.55 Å (119° apart), 2 La at 2.90 Å and 2 Cs at 3.60 Å", "Se2": "1 Cu at 2.47 Å, 3 La (2 at 2.97 and 1 at 3.03 Å) and 2 Cs at 3.67 Å"}, "shortest_distances_of_other_pairs_Å": {"La–Cu": 3.56}, "lowest_mixture_of_other_formulas": [{"formula": "La2Se3", "space_group": "Pnma", "share_of_atoms": 0.417, "formation_energy_eV_per_atom": -2.356, "structure_is_by_analogy": true}, {"formula": "CsLaSe2", "space_group": "R-3m", "share_of_atoms": 0.25, "formation_energy_eV_per_atom": -2.095, "structure_is_by_analogy": true}, {"formula": "CsCu2Te2", "space_group": "I4/mmm", "share_of_atoms": 0.208, "formation_energy_eV_per_atom": -0.524, "structure_is_from": "OQMD"}, {"formula": "CsLaTe2", "space_group": "R-3m", "share_of_atoms": 0.083, "formation_energy_eV_per_atom": -1.759, "structure_is_by_analogy": true}, {"formula": "Cu", "share_of_atoms": 0.042}], "energy_above_that_mixture_meV_per_atom": 8}, "notes_on_the_results": {"notes": ["Through its 2 Te and 4 Se, La shares edges with 5 La and 2 Cu, and corners with 3 La (La–Se/Te–La 144 to 180°) and 1 Cu. Through its 4 Se, Cu shares edges with 4 La, and corners with 2 La and 2 Cu (Cu–Se–Cu 119°). That count leaves out Cs.", "The formation energy is relative to bcc Cs, double hcp La, fcc Cu, trigonal Te and trigonal Se.", "No moments survive from a start with parallel spins.", "The band gap is indirect, from the zone-boundary point k = (0, 1, 0.5) to the zone-boundary point k = (0, 1, 0). At their nearest, the two edges' k-points lie 0.21 Å⁻¹ apart. The least direct gap lies at the zone-boundary point k = (0, 1, 0). Here k is in the reciprocal axes of the conventional cell."], "on_the_method": {"known_error": "On compounds with a large volume per atom in our tests, it missed measured formation enthalpies by 0.06 eV per atom and volumes by 1.7% on average. Its competing phases and elements may have used any of our builds. Put on one zero, their energies agreed within 0.13 meV per atom in nine of ten, but about one magnetic run in fifty ended in another state."}}, "run_times": {"relaxation_and_ground_state": ["The learned potential PET-MAD, first guess at the structure, which DFT may not use (16 atoms): 12 s on 4 vCPUs (Intel Xeon).", "r²SCAN+rVV10 single point, 2 runs (16 atoms): 9 s (12 k-points) and 36 s (24 k-points, spin-polarised) on 4 vCPUs (Intel Xeon).", "r²SCAN+rVV10 single point (16 atoms, 80 k-points): 12 s on 16 vCPUs (Intel Xeon).", "r²SCAN+rVV10 relaxation (16 atoms, 24 k-points, 5 steps): 16 s on 16 vCPUs (Intel Xeon).", "r²SCAN+rVV10 single point with band energies, 2 runs (16 atoms, 24 k-points): 12 s (bands at 36 k-points) and 14 s (bands at 66 k-points) on 16 vCPUs.", "r²SCAN+rVV10 single point with band energies (16 atoms, 24 k-points, bands at 12 k-points): 20 s on 4 vCPUs (Intel Xeon).", "r²SCAN+rVV10+SOC single point with band energies (16 atoms, 12 k-points, bands at 8 k-points): 24 s on 16 vCPUs (Intel Xeon).", "Together these used 26 vCPU-minutes."]}}